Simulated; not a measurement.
{"formula": "HfZrCu2", "space_group": "P4/mmm", "property": "a calculation that gave no result", "of": {"calculation": "magnetocrystalline anisotropy", "settings": {"functional": "r2SCAN", "self-consistent": false}}, "method": {"name": "magnetocrystalline anisotropy, for the crystal as relaxed in r²SCAN", "program": "dft"}, "notes": ["The remaining notes are on the crystal's structure and ground state.", "r²SCAN can give a metal moments that are too large, or that the real one lacks, and can choose the wrong order."], "structure": {"cell": {"a": 3.235, "c": 6.528}, "sites": [["Hf", "1a", 0, 0, 0], ["Zr", "1b", 0, 0, 0.5], ["Cu", "2h", 0.5, 0.5, 0.2305]], "relaxed_in": "r²SCAN", "starting_structure": "a calculated one from the Alexandria database"}, "ground_state": {"method": "r²SCAN", "program": "dft", "energy_above_hull_meV_per_atom": 54, "magnetic_order": "ferromagnetic"}, "notes_on_the_results": {"notes": ["The anisotropy is not settled, since the spins' response to spin–orbit coupling could not be solved."]}, "run_times": {"this_calculation": ["r²SCAN single point with force-theorem magnetic anisotropy, stopped by an error (4 atoms, 512 k-points, spin-polarised): 13 s on 16 vCPUs (AMD EPYC)."]}}